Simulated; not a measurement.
{"material": "amorphous B₅₅Ge₂₃P₂₂ oxide", "family": "silicate glasses and oxynitrides", "design": {"base": "B", "second": "Ge", "second_percent": 23, "third": "P", "third_percent": 22, "fourth": null, "fourth_percent": 0, "nitrogen": 0}, "nominal_atomic_percent": {"B": 19.4, "Ge": 8.11, "O": 64.73, "P": 7.76}, "method": "One cell of this glass, which learned potentials quenched from the melt and DFT then relaxed. One cell's values scatter about the glass's. Springs kept the hot anions from pairing. So fast a quench leaves more disorder than a real glass has, and the composition may really crystallise or unmix. VASP then calculated the cells in r²SCAN+rVV10 at one k-point, without spin. A cell counts as relaxed if no force is over 0.15 eV/Å. A learned potential proposes how the ions follow a strain or a field, and directions in which it slides are pinned. That can leave one cell's modulus a fifth too high. The moduli are Voigt's averages, an upper bound. Neighbours are counted within 1.32 times the cation's usual distance to its three nearest anions, and their means are over the cations. The mean bond length averages each kind of bond's median. The formation energy is from the elements' crystals and molecules, whose runs had their own cutoff and k-meshes, with no correction. The electrons' responses are plain r²SCAN's. The spectrum is of independent electrons on a finer mesh, with the empty bands raised by HSE06's shift. Tauc's line is fitted where α is 30,000 to 200,000 per cm, and no gap is given where it ends well below the cells' lowest transitions. The index is at 633 nm, from ε∞ in a finite field, with that spectrum's dispersion.", "check_against_measurements": {"summary": "Against measurements on dense films and bulk glasses of oxides and oxynitrides, this method's mean error, and its root-mean-square error in a change, were: density 1% low and 5% (45 cases); Young's modulus 18% low and 21% (29 cases); index 1% high and 3% (34 cases); dielectric constant κ 3% low and 37% (76 cases); Tauc gap 13% low and 23% (31 cases, and 1 with no value). Over amorphous materials of all sorts, they were 1% high and 2% for 50 bond lengths, and 1% high and 13% for 53 coordination numbers. No formation energy or thermal conductivity was compared.", "properties": {"density": {"bar": "met", "least_change_taken_as_resolved": "12%"}, "Young's modulus": {"bar": "missed, with an error in a change of 21% (23% among films), against a bar of 11% and 64% for predicting no change", "least_change_taken_as_resolved": "26%"}, "refractive index": {"bar": "missed, with an error in a change of 4.1% among films, against a bar of 3.5% and 19% for predicting no change", "least_change_taken_as_resolved": "7%"}, "dielectric constant κ": {"bar": "missed, with an error in a change of 37% (45% among films), against a bar of 15% and 90% for predicting no change", "least_change_taken_as_resolved": "57%"}, "Tauc gap": {"bar": "missed, with an error in a change of 23%, against a bar of 9% and 39% for predicting no change", "least_change_taken_as_resolved": "26%"}, "mean bond length": {"bar": "missed, with an error in a change of 2.7% among films, against a bar of 2% and 22% for predicting no change", "least_change_taken_as_resolved": "4%"}, "mean coordination number": {"bar": "missed, with an error in a change of 13% (15% among films), against a bar of 10% and 69% for predicting no change", "least_change_taken_as_resolved": "17%"}}}, "atoms_in_the_cell": {"B": 19, "Ge": 9, "O": 64, "P": 7}, "density_g_per_cm3": 2.659, "youngs_modulus_gpa": 36.019, "mean_coordination": 3.6, "mean_bond_length_angstrom": 1.528, "formation_energy_ev_per_atom": -2.248, "static_dielectric_constant": 4.568, "refractive_index": 1.538, "tauc_gap_ev": 6.186, "bulk_modulus_gpa": 24.547, "shear_modulus_gpa": 14.345, "electronic_dielectric_constant": 2.335, "hse06_gap_between_levels_at_gamma_ev": 5.725, "failures": [], "structure_from_the_learned_potential": {"cubic_cell_side_angstrom": 10.957, "positions_angstrom": {"B": [[7.179, 3.981, 7.414], [9.899, 9.472, 4.963], [9.646, 1.643, 2.348], [5.68, 1.379, 5.363], [0.612, 10.27, 0.617], [9.163, 6.428, 1.054], [2.735, 4.276, 7.439], [4.395, 8.375, 1.529], [7.25, 5.4, 9.212], [4.281, 8.864, 8.993], [7.523, 2.182, 1.425], [4.021, 1.868, 10.341], [5.793, 9.917, 4.921], [7.914, 0.011, 2.307], [6.177, 9.712, 7.447], [0.595, 5.039, 8.387], [6.309, 9.107, 2.695], [4.051, 5.898, 1.504], [0.318, 5.633, 4.183]], "Ge": [[4.591, 6.085, 9.296], [6.623, 4.101, 4.886], [4.696, 2.382, 7.724], [1.099, 10.018, 3.437], [2.17, 7.641, 5.134], [6.831, 4.738, 1.783], [9.575, 6.81, 9.242], [2.427, 4.362, 10.385], [10.583, 9.92, 8.915]], "O": [[2.233, 2.952, 3.089], [3.135, 5.184, 2.55], [1.467, 4.116, 0.992], [0.606, 4.818, 3.111], [5.388, 5.634, 1.857], [1.317, 6.174, 4.879], [9.941, 5.869, 4.421], [3.28, 8.602, 7.961], [7.116, 0.884, 1.608], [1.286, 10.052, 8.383], [2.982, 2.705, 10.422], [9.954, 6.805, 0.007], [5.626, 9.062, 3.864], [0.014, 1.971, 2.559], [7.434, 4.353, 3.388], [6.025, 5.237, 9.796], [7.776, 4.145, 6.196], [5.913, 0.285, 4.583], [3.847, 7.23, 5.433], [8.854, 2.516, 1.668], [1.357, 4.577, 7.383], [3.317, 4.923, 8.77], [5.75, 8.541, 1.589], [0.691, 2.292, 5.018], [1.826, 10.875, 0.291], [0.885, 4.834, 9.713], [2.146, 8.674, 3.743], [9.855, 8.407, 8.603], [4.41, 7.704, 9.834], [3.066, 2.893, 7.478], [6.639, 3.141, 1.051], [1.377, 8.412, 6.498], [1.936, 0.613, 3.415], [9.728, 0.14, 7.922], [5.728, 2.613, 4.753], [4.921, 1.743, 9.346], [5.106, 6.42, 7.474], [7.7, 7.074, 4.065], [3.684, 7.273, 1.614], [10.433, 5.794, 8.124], [4.086, 0.892, 0.428], [5.265, 1.15, 6.645], [5.512, 9.369, 8.54], [7.426, 10.294, 7.724], [7.844, 4.347, 8.551], [8.961, 9.678, 5.924], [5.837, 3.682, 7.446], [7.548, 9.71, 2.612], [8.248, 1.184, 6.149], [5.529, 5.502, 5.129], [3.69, 5.434, 0.122], [9.172, 0.421, 2.718], [8.121, 5.572, 0.924], [9.961, 8.298, 4.242], [3.627, 9.592, 1.428], [10.572, 10.262, 10.636], [2.773, 10.546, 6.357], [9.555, 7.004, 2.259], [3.411, 4.937, 6.306], [3.652, 9.942, 9.863], [10.898, 10.347, 4.712], [0.385, 9.766, 1.852], [7.843, 6.625, 9.201], [5.812, 9.4, 6.17]], "P": [[1.909, 4.323, 2.408], [9.12, 7.046, 3.767], [8.564, 10.913, 6.871], [2.254, 9.521, 7.264], [1.129, 1.933, 3.687], [3.341, 10.517, 0.247], [4.489, 5.993, 6.144]]}}, "structure_relaxed_by_dft": {"cubic_cell_side_angstrom": 10.946, "positions_angstrom": {"B": [[7.203, 3.98, 7.432], [9.887, 9.452, 4.928], [9.638, 1.629, 2.331], [5.656, 1.374, 5.392], [0.597, 10.251, 0.595], [9.173, 6.405, 1.027], [2.737, 4.274, 7.419], [4.363, 8.364, 1.526], [7.244, 5.41, 9.223], [4.289, 8.873, 9.007], [7.504, 2.176, 1.423], [3.981, 1.903, 10.376], [5.757, 9.893, 4.927], [7.895, 10.944, 2.31], [6.188, 9.689, 7.451], [0.582, 5.041, 8.338], [6.285, 9.084, 2.696], [4.045, 5.893, 1.519], [0.325, 5.622, 4.223]], "Ge": [[4.576, 6.082, 9.331], [6.626, 4.088, 4.904], [4.708, 2.403, 7.75], [1.112, 9.98, 3.408], [2.187, 7.641, 5.152], [6.828, 4.739, 1.782], [9.56, 6.811, 9.199], [2.393, 4.384, 10.372], [10.569, 9.928, 8.886]], "O": [[2.239, 2.913, 2.992], [3.154, 5.152, 2.563], [1.427, 4.225, 0.997], [0.645, 4.778, 3.18], [5.395, 5.654, 1.856], [1.309, 6.188, 4.914], [9.927, 5.86, 4.422], [3.286, 8.624, 7.964], [7.093, 0.878, 1.618], [1.296, 10.049, 8.386], [2.923, 2.718, 10.476], [9.953, 6.794, 10.917], [5.595, 9.038, 3.866], [0.022, 1.945, 2.538], [7.42, 4.321, 3.388], [6.025, 5.245, 9.816], [7.795, 4.132, 6.206], [5.853, 0.278, 4.598], [3.863, 7.224, 5.448], [8.842, 2.507, 1.657], [1.361, 4.583, 7.342], [3.301, 4.925, 8.771], [5.717, 8.542, 1.579], [0.757, 2.267, 4.973], [1.81, 10.85, 0.254], [0.851, 4.827, 9.671], [2.166, 8.644, 3.737], [9.858, 8.407, 8.558], [4.375, 7.712, 9.854], [3.074, 2.893, 7.476], [6.622, 3.142, 1.045], [1.377, 8.394, 6.523], [1.955, 0.584, 3.352], [9.736, 0.146, 7.862], [5.697, 2.618, 4.793], [4.903, 1.81, 9.395], [5.098, 6.424, 7.502], [7.694, 7.041, 3.984], [3.651, 7.259, 1.636], [10.412, 5.804, 8.063], [4.045, 0.91, 0.465], [5.272, 1.146, 6.693], [5.532, 9.355, 8.555], [7.443, 10.28, 7.706], [7.861, 4.351, 8.575], [8.948, 9.67, 5.888], [5.852, 3.698, 7.464], [7.525, 9.688, 2.625], [8.228, 1.176, 6.108], [5.561, 5.512, 5.163], [3.692, 5.43, 0.126], [9.162, 0.407, 2.709], [8.115, 5.562, 0.901], [9.936, 8.28, 4.2], [3.59, 9.581, 1.415], [10.539, 10.255, 10.611], [2.744, 10.524, 6.323], [9.593, 6.945, 2.242], [3.441, 4.933, 6.305], [3.681, 9.979, 9.858], [10.901, 10.315, 4.686], [0.392, 9.723, 1.826], [7.825, 6.644, 9.178], [5.814, 9.376, 6.177]], "P": [[1.91, 4.324, 2.409], [9.122, 7.017, 3.73], [8.558, 10.901, 6.832], [2.25, 9.517, 7.26], [1.158, 1.904, 3.634], [3.324, 10.523, 0.249], [4.51, 5.998, 6.163]]}}, "run_times": ["melt and quench on the learned potential PET-MAD-S 1.6 (with VASP's single points, to correct its pressure), 6 runs (97 to 102 atoms): 5,981 to 10,364 s each on 4 vCPUs (AMD EPYC).", "r²SCAN+rVV10 relaxation in VASP, 6 runs (97 to 102 atoms): 617 to 793 s each on 16 vCPUs (AMD EPYC, Intel Xeon).", "r²SCAN response to a field in VASP, 4 runs (99 to 102 atoms): 956 to 2,365 s each on 16 vCPUs (AMD EPYC, Intel Xeon).", "r²SCAN response to a field in VASP (again, by damped steps, as the Born charges had missed their sum rule), 2 runs (99 to 102 atoms): 1,009 to 2,531 s each on 16 vCPUs (AMD EPYC, Intel Xeon).", "r²SCAN+rVV10 force constants in VASP, 4 runs (99 to 102 atoms): 954 to 1,772 s each on 16 vCPUs (AMD EPYC, Intel Xeon).", "r²SCAN+rVV10 elastic constants in VASP, 4 runs (97 to 102 atoms): 1,712 to 2,272 s each on 16 vCPUs (AMD EPYC).", "HSE06 levels in VASP, 4 runs (99 to 102 atoms): 181 to 238 s each on 16 vCPUs (AMD EPYC).", "r²SCAN optical spectrum in VASP, 4 runs (99 to 102 atoms): 551 to 906 s each on 16 vCPUs (AMD EPYC, Intel Xeon).", "r²SCAN+rVV10 elastic constants in VASP, with no result, 2 runs: 1,941 to 3,037 s each on 16 vCPUs (AMD EPYC)."]}